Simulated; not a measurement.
{"formula": "YRu2IrC", "space_group": "P4/mmm", "property": "optical response and colour of a metal", "method": {"name": "r²SCAN", "program": "dft", "known_error": "In our tests on 21 metals, its reflectance near 633 nm missed the measured one by 4 percentage points in the median, but by 19 to 28 in copper, TiN and AuAl₂, and in an earlier test by 38 in VN."}, "notes": ["The spectrum is that of independent particles, without local fields or spin–orbit coupling. The free electrons' damping isn't calculated, but taken as 0.1 eV. The transitions between bands are smeared by 0.1 eV, and their lifetimes, which would smooth peaks and dips, are left out.", "A reflectance is a flat surface's at normal incidence, and the colour is that of its mirror reflection in daylight. They and ε are means over polarisations. The film is free-standing and has that mean ε, and the sunlight is AM1.5G. The sphere is far smaller than the wavelength, and a value for a range is a mean over photon energy.", "The lowest plasmon is taken as the first energy at which ε₁ rises through zero with an ε₂ under 2, or under 5 if that zero is sharp. The strongest peak of energy loss can lie far higher. Over 8 eV ε₁ often grazes zero, so the plasmon can be many eV wide, and another zero could have counted. Its energy hasn't been tested against measurement."], "values": {"unscreened_plasma_energy_of_free_electrons_eV": 4.47, "least_unscreened_plasma_energy_over_polarisations_eV": 3.97, "polarisation_of_plasmon_and_onset": "across c", "lowest_plasmon_eV": 13.53, "interband_onset_eV": null, "reflectance_percent": {"450 nm": 56, "550 nm": 52, "633 nm": 48, "650 nm": 47}, "permittivity_at_633_nm": {"ε1": 16, "ε2": 19}, "interband_ε2": {"0.5 eV": 20, "0.75 eV": 29, "1 eV": 19, "1.25 eV": 13, "1.5 eV": 15, "2 eV": 19, "3 eV": 18, "5 eV": 12}, "colour_CIELAB": {"L*": 77, "a*": -2, "b*": -3, "C*": 4}, "sunlight_absorbed_by_an_opaque_piece_percent": 49, "daylight_through_a_10_nm_film_percent": 18, "width_of_hyperbolic_range_eV": 0.0, "absorption_of_a_small_sphere_in_water_um2_per_um3": {"400 to 700 nm": 9.3, "700 to 1350 nm": 5.7}, "mean_interband_ε2_from_800_to_2500_nm": 19}, "structure": {"cell": {"a": 4.171, "c": 4.097}, "sites": [["Y", "1a", 0, 0, 0], ["Ru", "2e", 0, 0.5, 0.5], ["Ir", "1c", 0.5, 0.5, 0], ["C", "1d", 0.5, 0.5, 0.5]], "relaxed_in": "r²SCAN", "starting_structure": "a calculated one from the Alexandria database"}, "ground_state": {"method": "r²SCAN", "program": "dft", "energy_above_hull_meV_per_atom": 92, "magnetic_order": "none"}, "notes_on_the_results": {"notes": ["The free electrons' plasma energy is 4.47 eV (4.7 across c and 4.0 along c). The plasmon is given for light polarised across c, where the crystal conducts best. That polarisation's ε₁ first rises through zero at 1.12 eV, but with an ε₂ of 16 that is too damped to count as a plasmon. The lowest zero that is sharp, or has little loss, is the plasmon at 13.53 eV.", "Up to 8 eV, the mean ε₂ of the transitions between bands has local peaks of 29 at 0.7 eV, 26 at 2.4 eV and 21 at 4.3 eV. For light polarised across c, the ε₂ of the transitions between bands is already over 1 at 0.3 eV, the lowest energy that is looked at, so no onset is given. A clear window, in which it stays under 1 just above the plasmon, is looked for only where the plasmon lies under 5 eV.", "At 633 nm, depending on the polarisation, it reflects 49% across c and 46% along c, a contrast of 3 points.", "Between 0.5 and 5 eV, a small sphere of it in water absorbs with its most prominent peak at 3.52 eV, where its cross-section for each volume is 23 μm² per μm³ and ε is 1.7 + 13i for the polarisation that absorbs most. By 5 eV that cross-section has risen further, to 43. The sphere's plasmon needs ε₁ near −3.5 and a small ε₂.", "From 2.82 eV to 3.14 eV, ε₁ is negative for one polarisation and positive for another, and that is the widest of several such stretches. But to count as hyperbolic it has to be larger in size than ε₂ in both, and no such range is 0.05 eV wide. Within that stretch it comes nearest at 2.96 eV, where ε is −1.1 + 19i across c and 1.6 + 18i along c."]}, "run_times": {"this_property": ["r²SCAN single point with independent-particle optics (5 atoms, 864 k-points, 76 bands, k·p interpolation between the k-points): 44 s on 4 vCPUs (AMD EPYC)."]}}